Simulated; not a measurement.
{"formula": "Ca2PdSn2", "space_group": "P4/mbm", "property": "Bader charges", "method": {"name": "r²SCAN, with Bader's analysis of the density", "program": "our DFT code", "known_error": "In our tests on over 100 crystals, our DFT code's and VASP's mean charges of an element differed by 0.01 e in the median, and by about 0.3 e at most, in perchlorates, where our DFT code's match a calculation with all the electrons."}, "notes": ["A Bader charge is not an oxidation state: in a salt it's usually smaller, and in an alloy it also counts how the atoms share the space.", "Our own script averages the atoms' charges, and gives any maximum of the density on a bond between two like atoms of a non-metal or metalloid to those atoms.", "Electrons between the atoms, as in an electride, count as an atom's unless the density has a maximum there.", "The values leave out spin–orbit coupling."], "caution": "The crystal's structure or ground state is in some doubt; see the notes after the results.", "structure": {"cell": {"a": 7.204, "c": 4.912}, "sites": [["Ca", "4g", 0.1659, 0.6659, 0], ["Pd", "2b", 0, 0, 0.5], ["Sn", "4h", 0.3549, 0.8549, 0.5]], "relaxed_in": "r²SCAN", "starting_structure": "a calculated one from the Alexandria database"}, "values": {"mean_charges_e": {"Ca": 1.35, "Pd": -0.89, "Sn": -0.9}, "mean_basin_volumes_Å3": {"Ca": 15.3, "Pd": 29.7, "Sn": 33.6}}, "ground_state": {"method": "r²SCAN", "program": "our DFT code", "energy_above_hull_meV_per_atom": 89, "magnetic_order": "none"}, "notes_on_the_results": {"notes": ["The remaining notes are on the crystal's structure and ground state.", "Another structure of this formula, one from OQMD in space group C2/m, lies 83 meV per atom below the crystal."]}, "run_times": {"this_property": ["Our DFT code, r²SCAN single point with Bader charges (10 atoms, 350 k-points): 43 s on 4 vCPUs (Intel Xeon)."]}}